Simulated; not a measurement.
{"formula": "InAlSb2", "space_group": "R3m", "property": "large polarons", "method": {"name": "r²SCAN+rVV10, by Fröhlich's model and Feynman's solution of it, from the band masses, the Born charges and the vibrations at Γ, with the response to a field in r²SCAN", "program": "dft", "known_error": "In our tests on six simple semiconductors and halides, the electrons' coupling lay within 20% of the value that follows from measurements in five (listed by Devreese, arXiv:cond-mat/0004497) and was half of it in CuCl (whose measured phonon we took from memory), and holes, edges of d or f bands and compounds of Pb, Bi or Po weren't tested."}, "notes": ["Spin–orbit coupling is left out. Where the edge is made of the p, d or f levels of In or Sb, it can change a mass severalfold, and the other values change with the mass.", "Masses are in electron masses, at the polar phonons' energy from each band edge, and α is the Fröhlich coupling. The model leaves out short-range forces, which can trap a carrier whatever its α.", "Here k is in the reciprocal vectors of the cell that is given.", "The remaining notes are on the crystal's structure and ground state.", "Without spin–orbit coupling, a narrow gap in r²SCAN+rVV10 of a compound of Sb, Te, Hg or Tl can be too wide as well as too narrow.", "With spin–orbit coupling a gap in r²SCAN+rVV10 is usually too narrow, so it needn't be nearer the real one than the gap without."], "caution": "Some of these results are doubtful; see the notes after them.", "values": {"electron_frohlich_coupling": null, "electron_polaron_binding_meV": null, "electron_polaron_mass_m_e": null, "hole_frohlich_coupling": 0.128, "hole_polaron_binding_meV": 3.4, "hole_polaron_mass_m_e": 0.28, "mean_longitudinal_polar_phonon_meV": 27}, "structure": {"cell": {"a": 4.48, "c": 21.959}, "sites": [["In", "3a", 0, 0, 0], ["Al", "3a", 0, 0, 0.4989], ["Sb", "3a", 0, 0, 0.1285], ["Sb", "3a", 0, 0, 0.6199]], "relaxed_in": "r²SCAN+rVV10", "starting_structure": "a calculated one from the Alexandria database"}, "ground_state": {"method": "r²SCAN+rVV10", "program": "dft", "energy_above_hull_meV_per_atom": 15, "magnetic_order": "none"}, "notes_on_the_results": {"notes": ["ε∞ is 12.01 and ε₀ is 13.7, and 1/ε∞ − 1/ε₀, as a mean over directions, is 0.0101. The longitudinal polar modes that screen most lie between 22 and 40 meV.", "Electrons, at Γ: the conductivity mass is 0.069, and α uses ⟨√m⟩² = 0.071. Summed over the polar modes, α is 0.06, and with a mean phonon of 27 meV the length √(ħ/2mω) is 44.9 Å. The polaron is bound by 1.7 meV, and its mass is 0.070. None of these numbers for the electrons counts as a value, since in r²SCAN+rVV10 another valley at the zone-boundary point k = (0, 0.5, 1), or a flat stretch of the band, lies within 0.05 eV of their edge, and the model leaves that out.", "Holes, at Γ: the conductivity mass is 0.28, and α uses ⟨√m⟩² = 0.30, over 2 bands. Summed over the polar modes, α is 0.13, and with a mean phonon of 27 meV the length √(ħ/2mω) is 21.8 Å. The polaron is bound by 3.4 meV, and its mass is 0.28. With the band's anisotropy, the coupling is taken to add to the polaron's mass as α = 0.14 would in a round band. By direction and band, the masses run from about 0.048 to 1.9 or more, so one mass stands for them only roughly.", "With so narrow a calculated gap, ε∞ and a light band's mass can be far off, and the polarons' values with them.", "The remaining notes are on the crystal's structure and ground state.", "The crystal lies 15 meV per atom above another structure of this formula, one from Alexandria in space group I-42d."]}, "run_times": {"this_property": ["r²SCAN+rVV10 finite-difference Γ-point phonons with their ground state (4 atoms, 196 k-points): 18 s on 16 vCPUs (AMD EPYC).", "r²SCAN DFPT permittivity and Born charges with their ground state (4 atoms, 196 k-points, 9×9×9 k-mesh for the density and further k-points of its own for the field's response): 1.9 min on 4 vCPUs (AMD EPYC).", "r²SCAN+rVV10 single point with band energies, 3 runs (4 atoms, 196 k-points): from 5 s (bands at 5 k-points) to 8 s (bands at 56 k-points) on 4 vCPUs (AMD EPYC), summing to 19 s.", "Together these used 14 vCPU-minutes."]}}